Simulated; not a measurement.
{"material": "monolayer SnS₂ on Ni(111)", "family": "contacts to monolayer semiconductors", "design": {"channel": "SnS2", "contact": "Ni", "face": null}, "system": "monolayer SnS₂ on Ni(111)", "channel": "SnS₂", "contact": "Ni", "contact_structure": "fcc", "contact_face": "(111)", "method": "One unstrained sheet on a slab of the contact, relaxed in r²SCAN+rVV10 by our DFT code, with 0.1 eV of Gaussian smearing, from a structure that the learned potential PET-MAD had chosen and relaxed. The free sheet's HSE06 band edges, with spin–orbit shifts from r²SCAN in VASP, are placed by the electrostatic potential at the sheet's innermost atoms. The values are the cells' weighted mean.", "check_against_measurements": {"summary": "Against published spectra of 18 monolayers on clean conductors (such as those of Bruix et al.), hole barriers were 0.20 eV off (root mean square, and 0.64 at worst), and the change from one channel to another 0.13 eV off, while three monolayer transistors' electron barriers (Xing et al. and Liu et al.) were 0.16 to 0.63 eV under the calculated ones. The change from one contact to another is much less sure: in those spectra it was 0.23 eV off, no better than predicting no change (0.20), and in devices, mostly of thicker flakes that were calculated as one sheet, it was 0.34 eV off against 0.42, a gain that rests on one laboratory's series, with only 5 of 14 large calculated changes measured at half their size or more. One more measured contact gave no result, as its relaxation didn't settle. A later comparison, with one spectrum each of MoSSe, WSSe, PtTe₂, phosphorene, arsenene and PbI₂ (such as that of Sakano et al.), was worse: their hole barriers were 0.38 eV off (0.73 for phosphorene), and a change of channel 0.41 eV, against 0.73 for predicting none. Beyond those, only the dichalcogenides of Mo and W, PtSe₂, InSe and GaSe were compared. The other properties, the metallic compounds and most of the other contacts weren't.", "properties": {"electron barrier": {"bar": "missed, with an error of 0.23 eV in a change of contact in spectra, against 0.20 for predicting no change, though it met the bar in devices and, over all the spectra, for a change of channel", "least_change_taken_as_resolved": "0.45 eV"}, "hole barrier": {"bar": "missed, with an error of 0.23 eV in a change of contact in spectra, against 0.20 for predicting no change, though it met the bar in devices and, over all the spectra, for a change of channel", "least_change_taken_as_resolved": "0.45 eV"}}, "failed": {"a barrier's change between two contacts, against spectra": "an error in a change of 0.23 eV, against a bar of 0.40 and 0.20 for predicting no change, though it beat that against devices"}}, "limits": "This is an ideal, clean and static contact to an undoped sheet, unlike a metal that is evaporated straight onto one. The free sheet's edges are moved rigidly, which leaves out the contact's screening of the gap and the mixing of their states. Barriers read from transistors can be far lower. Only pure Fe, Co and Ni have spin, and no charge density wave is looked for, though a contact's free top layer can relax into one. The sheet can shift one thin slab's work function by up to about 0.3 eV.", "caution": "Some of these results are doubtful; see the notes after them.", "definitions": "The electron barrier is the sheet's conduction edge less the Fermi level, and the hole barrier the Fermi level less its valence edge. The spacing is between the two facing planes of atoms. The work of separation parts the two without letting either relax.", "free_sheet": {"structure": "1T", "lattice_A": [3.655, 3.655], "ionisation_energy_eV": 7.399, "electron_affinity_eV": 4.935}, "values": {"electron_barrier_eV": 0.325, "hole_barrier_eV": 2.138, "work_function_of_slab_underside_eV": 5.005, "vacuum_level_change_on_adding_sheet_eV": 0.216, "rigid_work_of_separation_J_per_m2": 3.01, "spacing_between_outer_planes_A": 1.731}, "cells": [{"contact_thickness": "5 planes", "contact_strains": [-0.0058, -0.0058], "area_A2": 46.28, "weight": 0.5, "values": {"electron_barrier_eV": 0.328, "hole_barrier_eV": 2.136, "work_function_of_slab_underside_eV": 5.004, "vacuum_level_change_on_adding_sheet_eV": 0.22, "rigid_work_of_separation_J_per_m2": 2.933, "spacing_between_outer_planes_A": 1.731}, "largest_force_eV_per_A": 0.036, "structure_from_learned_potential": {"cell_A": [[7.31, 0.0, 0.0], [-3.655, 6.331, 0.0], [0.0, 0.0, 27.226]], "symbols": ["Sn", "S", "S", "Sn", "S", "S", "Sn", "S", "S", "Sn", "S", "S", "Ni", "Ni", "Ni", "Ni", "Ni", "Ni", "Ni", "Ni", "Ni", "Ni", "Ni", "Ni", "Ni", "Ni", "Ni", "Ni", "Ni", "Ni", "Ni", "Ni", "Ni", "Ni", "Ni", "Ni", "Ni", "Ni", "Ni", "Ni", "Ni", "Ni", "Ni", "Ni", "Ni", "Ni", "Ni", "Ni", "Ni", "Ni", "Ni", "Ni", "Ni", "Ni", "Ni", "Ni", "Ni"], "positions_A": [[4.874, 0.707, 18.702], [4.874, 2.808, 20.188], [6.918, 1.633, 16.694], [3.058, 3.858, 18.695], [3.01, 5.952, 20.22], [4.875, 5.175, 16.692], [8.533, 0.696, 18.902], [8.531, 2.853, 20.217], [10.14, 1.634, 16.694], [6.693, 3.858, 18.699], [6.741, 5.949, 20.226], [8.531, 4.926, 16.543], [4.874, 0.028, 14.961], [3.696, 2.135, 14.906], [2.46, -0.011, 15.274], [2.461, 4.208, 14.959], [1.219, 2.139, 15.278], [-0.022, -0.014, 15.276], [-0.024, 4.209, 14.961], [-1.258, 2.135, 14.907], [-2.437, 4.175, 14.906], [2.437, 5.628, 12.974], [4.874, 1.407, 12.974], [0.0, 5.628, 12.974], [3.655, 3.517, 12.974], [2.437, 1.407, 12.974], [-2.437, 5.628, 12.974], [1.218, 3.517, 12.974], [0.0, 1.407, 12.974], [-1.218, 3.517, 12.974], [3.655, 4.924, 10.97], [6.092, 0.703, 10.97], [1.218, 4.924, 10.97], [4.874, 2.814, 10.97], [3.655, 0.703, 10.97], [-1.218, 4.924, 10.97], [2.437, 2.814, 10.97], [1.218, 0.703, 10.97], [0.0, 2.814, 10.97], [-2.437, 4.221, 8.979], [-3.655, 6.331, 8.979], [2.437, 4.221, 8.979], [-1.218, 2.11, 8.979], [4.874, 0.0, 8.979], [0.0, 4.221, 8.979], [3.655, 2.11, 8.979], [2.437, 0.0, 8.979], [1.218, 2.11, 8.979], [-1.218, 3.517, 7.0], [-2.437, 5.628, 7.0], [3.655, 3.517, 7.0], [0.0, 1.407, 7.0], [2.437, 5.628, 7.0], [1.218, 3.517, 7.0], [4.874, 1.407, 7.0], [0.0, 5.628, 7.0], [2.437, 1.407, 7.0]]}, "structure_after_dft": {"cell_A": [[7.31, 0.0, 0.0], [-3.655, 6.331, 0.0], [0.0, 0.0, 27.226]], "symbols": ["Sn", "S", "S", "Sn", "S", "S", "Sn", "S", "S", "Sn", "S", "S", "Ni", "Ni", "Ni", "Ni", "Ni", "Ni", "Ni", "Ni", "Ni", "Ni", "Ni", "Ni", "Ni", "Ni", "Ni", "Ni", "Ni", "Ni", "Ni", "Ni", "Ni", "Ni", "Ni", "Ni", "Ni", "Ni", "Ni", "Ni", "Ni", "Ni", "Ni", "Ni", "Ni", "Ni", "Ni", "Ni", "Ni", "Ni", "Ni", "Ni", "Ni", "Ni", "Ni", "Ni", "Ni"], "positions_A": [[4.874, 0.714, 18.566], [4.874, 2.814, 20.037], [6.883, 1.656, 16.837], [3.055, 3.864, 18.566], [2.994, 5.949, 20.106], [4.874, 5.134, 16.837], [8.529, 0.704, 18.849], [8.529, 2.875, 20.105], [10.177, 1.656, 16.838], [6.692, 3.864, 18.565], [6.754, 5.949, 20.105], [8.53, 4.925, 16.654], [4.874, 0.012, 14.977], [3.677, 2.123, 14.947], [2.442, -0.002, 15.257], [2.448, 4.215, 14.978], [1.219, 2.116, 15.257], [-0.004, -0.002, 15.257], [-0.01, 4.215, 14.978], [-1.24, 2.123, 14.946], [-2.436, 4.196, 14.946], [2.437, 5.628, 13.011], [4.874, 1.407, 13.011], [0.0, 5.628, 13.011], [3.655, 3.517, 13.011], [2.437, 1.407, 13.011], [-2.437, 5.628, 13.011], [1.218, 3.517, 13.011], [0.0, 1.407, 13.011], [-1.218, 3.517, 13.011], [3.655, 4.924, 11.004], [6.092, 0.703, 11.004], [1.218, 4.924, 11.004], [4.874, 2.814, 11.004], [3.655, 0.703, 11.004], [-1.218, 4.924, 11.004], [2.437, 2.814, 11.004], [1.218, 0.703, 11.004], [0.0, 2.814, 11.004], [-2.437, 4.221, 9.0], [-3.655, 6.331, 9.0], [2.437, 4.221, 9.0], [-1.218, 2.11, 9.0], [4.874, 0.0, 9.0], [0.0, 4.221, 9.0], [3.655, 2.11, 9.0], [2.437, 0.0, 9.0], [1.218, 2.11, 9.0], [-1.218, 3.517, 7.012], [-2.437, 5.628, 7.012], [3.655, 3.517, 7.012], [0.0, 1.407, 7.012], [2.437, 5.628, 7.012], [1.218, 3.517, 7.012], [4.874, 1.407, 7.012], [0.0, 5.628, 7.012], [2.437, 1.407, 7.012]]}}, {"contact_thickness": "6 planes", "contact_strains": [-0.0058, -0.0058], "area_A2": 46.28, "weight": 0.5, "values": {"electron_barrier_eV": 0.323, "hole_barrier_eV": 2.14, "work_function_of_slab_underside_eV": 5.005, "vacuum_level_change_on_adding_sheet_eV": 0.212, "rigid_work_of_separation_J_per_m2": 3.087, "spacing_between_outer_planes_A": 1.73}, "largest_force_eV_per_A": 0.019, "structure_from_learned_potential": {"cell_A": [[7.31, 0.0, 0.0], [-3.655, 6.331, 0.0], [0.0, 0.0, 29.23]], "symbols": ["Sn", "S", "S", "Sn", "S", "S", "Sn", "S", "S", "Sn", "S", "S", "Ni", "Ni", "Ni", "Ni", "Ni", "Ni", "Ni", "Ni", "Ni", "Ni", "Ni", "Ni", "Ni", "Ni", "Ni", "Ni", "Ni", "Ni", "Ni", "Ni", "Ni", "Ni", "Ni", "Ni", "Ni", "Ni", "Ni", "Ni", "Ni", "Ni", "Ni", "Ni", "Ni", "Ni", "Ni", "Ni", "Ni", "Ni", "Ni", "Ni", "Ni", "Ni", "Ni", "Ni", "Ni", "Ni", "Ni", "Ni", "Ni", "Ni", "Ni", "Ni", "Ni", "Ni"], "positions_A": [[4.868, 0.709, 20.706], [4.87, 2.81, 22.192], [6.917, 1.633, 18.695], [3.055, 3.861, 20.7], [3.006, 5.955, 22.224], [4.875, 5.174, 18.696], [8.529, 0.699, 20.905], [8.528, 2.854, 22.222], [10.139, 1.634, 18.697], [6.69, 3.86, 20.704], [6.736, 5.951, 22.23], [8.532, 4.925, 18.545], [4.875, 0.028, 16.963], [3.695, 2.134, 16.908], [2.46, -0.013, 17.278], [2.462, 4.207, 16.961], [1.219, 2.138, 17.282], [-0.022, -0.014, 17.279], [-0.022, 4.208, 16.964], [6.052, 2.134, 16.909], [4.874, 4.175, 16.908], [2.437, 5.628, 14.977], [4.874, 1.407, 14.977], [0.0, 5.628, 14.977], [3.655, 3.517, 14.977], [2.437, 1.407, 14.977], [-2.437, 5.628, 14.977], [1.218, 3.517, 14.977], [0.0, 1.407, 14.977], [-1.218, 3.517, 14.977], [3.655, 4.924, 12.973], [6.092, 0.703, 12.973], [1.218, 4.924, 12.973], [4.874, 2.814, 12.973], [3.655, 0.703, 12.973], [-1.218, 4.924, 12.973], [2.437, 2.814, 12.973], [1.218, 0.703, 12.973], [0.0, 2.814, 12.973], [-2.437, 4.221, 10.971], [-3.655, 6.331, 10.971], [2.437, 4.221, 10.971], [-1.218, 2.11, 10.971], [4.874, 0.0, 10.971], [0.0, 4.221, 10.971], [3.655, 2.11, 10.971], [2.437, 0.0, 10.971], [1.218, 2.11, 10.971], [-1.218, 3.517, 8.979], [-2.437, 5.628, 8.979], [3.655, 3.517, 8.979], [0.0, 1.407, 8.979], [2.437, 5.628, 8.979], [1.218, 3.517, 8.979], [4.874, 1.407, 8.979], [0.0, 5.628, 8.979], [2.437, 1.407, 8.979], [0.0, 2.814, 7.0], [-1.218, 4.924, 7.0], [4.874, 2.814, 7.0], [1.218, 0.703, 7.0], [3.655, 4.924, 7.0], [2.437, 2.814, 7.0], [6.092, 0.703, 7.0], [1.218, 4.924, 7.0], [3.655, 0.703, 7.0]]}, "structure_after_dft": {"cell_A": [[7.31, 0.0, 0.0], [-3.655, 6.331, 0.0], [0.0, 0.0, 29.23]], "symbols": ["Sn", "S", "S", "Sn", "S", "S", "Sn", "S", "S", "Sn", "S", "S", "Ni", "Ni", "Ni", "Ni", "Ni", "Ni", "Ni", "Ni", "Ni", "Ni", "Ni", "Ni", "Ni", "Ni", "Ni", "Ni", "Ni", "Ni", "Ni", "Ni", "Ni", "Ni", "Ni", "Ni", "Ni", "Ni", "Ni", "Ni", "Ni", "Ni", "Ni", "Ni", "Ni", "Ni", "Ni", "Ni", "Ni", "Ni", "Ni", "Ni", "Ni", "Ni", "Ni", "Ni", "Ni", "Ni", "Ni", "Ni", "Ni", "Ni", "Ni", "Ni", "Ni", "Ni"], "positions_A": [[4.874, 0.718, 20.572], [4.874, 2.815, 22.048], [6.879, 1.657, 18.829], [3.058, 3.863, 20.572], [2.998, 5.952, 22.104], [4.874, 5.129, 18.829], [8.529, 0.704, 20.84], [8.529, 2.871, 22.104], [10.18, 1.658, 18.829], [6.69, 3.863, 20.572], [6.75, 5.952, 22.104], [8.529, 4.925, 18.656], [4.874, 0.012, 16.982], [3.676, 2.122, 16.943], [2.44, -0.002, 17.241], [2.447, 4.215, 16.983], [1.218, 2.114, 17.241], [-0.003, -0.002, 17.241], [-0.01, 4.215, 16.983], [6.072, 2.122, 16.943], [4.874, 4.197, 16.943], [2.437, 5.628, 15.01], [4.874, 1.407, 15.01], [0.0, 5.628, 15.01], [3.655, 3.517, 15.01], [2.437, 1.407, 15.01], [-2.437, 5.628, 15.01], [1.218, 3.517, 15.01], [0.0, 1.407, 15.01], [-1.218, 3.517, 15.01], [3.655, 4.924, 13.006], [6.092, 0.703, 13.006], [1.218, 4.924, 13.006], [4.874, 2.814, 13.006], [3.655, 0.703, 13.006], [-1.218, 4.924, 13.006], [2.437, 2.814, 13.006], [1.218, 0.703, 13.006], [0.0, 2.814, 13.006], [-2.437, 4.221, 10.997], [-3.655, 6.331, 10.997], [2.437, 4.221, 10.997], [-1.218, 2.11, 10.997], [4.874, 0.0, 10.997], [0.0, 4.221, 10.997], [3.655, 2.11, 10.997], [2.437, 0.0, 10.997], [1.218, 2.11, 10.997], [-1.218, 3.517, 8.991], [-2.437, 5.628, 8.991], [3.655, 3.517, 8.991], [0.0, 1.407, 8.991], [2.437, 5.628, 8.991], [1.218, 3.517, 8.991], [4.874, 1.407, 8.991], [0.0, 5.628, 8.991], [2.437, 1.407, 8.991], [0.0, 2.814, 7.004], [-1.218, 4.924, 7.004], [4.874, 2.814, 7.004], [1.218, 0.703, 7.004], [3.655, 4.924, 7.004], [2.437, 2.814, 7.004], [6.092, 0.703, 7.004], [1.218, 4.924, 7.004], [3.655, 0.703, 7.004]]}}], "notes_on_the_results": {"notes": ["in the slab's own method the sheet's conduction edge lies at +0.09 eV from the Fermi level, so with 0.1 eV of smearing electrons enter that band and hold the Fermi level there; the electron barrier uses HSE06's edge with its spin–orbit shift, which lies at +0.23 eV from that one", "a bond in the sheet has changed by over 10%, so the barriers only say where the free sheet's edges would lie"]}, "run_times": ["starting structure from the learned potential PET-MAD, 2 runs (57 to 66 atoms): 51 to 116 s each on 16 vCPUs (AMD EPYC, Intel Xeon).", "r²SCAN+rVV10 relaxation in our DFT code, 2 runs (57 to 66 atoms): 463 to 800 s each on 60 vCPUs (AMD EPYC).", "r²SCAN+rVV10 single point in our DFT code, 2 runs (57 to 66 atoms): 662 to 1,046 s each on 60 vCPUs (AMD EPYC).", "r²SCAN+rVV10 single points on the whole and its two parts in our DFT code, 2 runs (57 to 66 atoms): 531 to 650 s each on 60 vCPUs (AMD EPYC)."]}